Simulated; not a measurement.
{"series": "Wet etching by H₂O₂, keeping its O–O bond, with 3 further water molecules: Si–N(SiH₃)₂, with NH₂ or F on the centre", "what_changes": "the number of F groups on the centre", "about": "These values are gathered from the members' own records, and the series may have further members that aren't given here. A pair of members is compared in the methods that have both. The methods disagree on it if two put it in opposite orders, each by more than any stated margin, and it's otherwise too close to tell if one is within that margin. Signs are counted likewise. A percentage is null where the mean size is within the margin. Agreement between methods doesn't show that they're right.", "quantities": [{"quantity": "the free-energy barrier at 25 °C, in kJ/mol, as the largest rise from the separate reactants, their complex or an intermediate", "methods_and_checks": ["Each cluster is a free molecule, whose name gives the bond that breaks after a dash, or as atoms 1 and 2 of its SMILES, and one step's rate isn't a film's etch rate. The functionals' values are def2-TZVPD single points by PySCF 2.15.1, in SMD water unless another continuum is named, on B3LYP-D4's structures, which a learned potential proposed, and with B3LYP-D4's vibrations. Any CCSD(T) is Psi4 1.11's DLPNO, with MP2's correction to the basis limit and ωB97M-V's solvation. The separate reactants are the cluster alone, and the etchant with its waters, each at 1 mol/L but for water, which is pure. Every method's barrier is along the path whose top is the lowest found by ωB97M-V, though it may start from a minimum beside that path, and every method's highest free energy is on that same path, which needn't be the lowest by the other methods. These calculations missed their check against measurements. ωB97M-V's barriers are 13 kJ/mol (17%) off on average for molecules in water, and order 49 of 53 clearly different pairs rightly, but its differences are about as far off as the measured ones are large. Against films' etch rates it's 27 kJ/mol (30%) off for Si, Ge and their compounds, and 44 (54%) too low for metals' oxides. It orders only 24 of 35 clear pairs of films rightly, and wrongly makes nitride faster than silica in dilute HF, and Ge slower than Si in H₂O₂."]}, {"quantity": "the path's highest free energy above the separate reactants at 25 °C, in kJ/mol", "methods_and_checks": ["Each cluster is a free molecule, whose name gives the bond that breaks after a dash, or as atoms 1 and 2 of its SMILES, and one step's rate isn't a film's etch rate. The functionals' values are def2-TZVPD single points by PySCF 2.15.1, in SMD water unless another continuum is named, on B3LYP-D4's structures, which a learned potential proposed, and with B3LYP-D4's vibrations. Any CCSD(T) is Psi4 1.11's DLPNO, with MP2's correction to the basis limit and ωB97M-V's solvation. The separate reactants are the cluster alone, and the etchant with its waters, each at 1 mol/L but for water, which is pure. Every method's barrier is along the path whose top is the lowest found by ωB97M-V, though it may start from a minimum beside that path, and every method's highest free energy is on that same path, which needn't be the lowest by the other methods. These calculations missed their check against measurements. ωB97M-V's barriers are 13 kJ/mol (17%) off on average for molecules in water, and order 49 of 53 clearly different pairs rightly, but its differences are about as far off as the measured ones are large. Against films' etch rates it's 27 kJ/mol (30%) off for Si, Ge and their compounds, and 44 (54%) too low for metals' oxides. It orders only 24 of 35 clear pairs of films rightly, and wrongly makes nitride faster than silica in dilute HF, and Ge slower than Si in H₂O₂."], "members": [{"member": "Si(NH₂)₃–N(SiH₃)₂", "ωB97M-V": 58.0, "PBE0-D3(BJ)": 54.4, "r²SCAN-D4": 45.4, "LC-ωPBE-D3(BJ)": 56.8, "ωB97M-V in C-PCM": 69.3}, {"member": "SiF₃–N(SiH₃)₂", "ωB97M-V": 49.9, "PBE0-D3(BJ)": 54.9, "LC-ωPBE-D3(BJ)": 49.5, "ωB97M-V in C-PCM": 68.0}]}, {"quantity": "the free energy of the whole reaction with the neutral reagent, between separate molecules with no explicit water at 25 °C, in kJ/mol", "methods_and_checks": ["Each cluster is a free molecule, whose name gives the bond that breaks after a dash, or as atoms 1 and 2 of its SMILES, and one step's rate isn't a film's etch rate. The functionals' values are def2-TZVPD single points by PySCF 2.15.1, in SMD water unless another continuum is named, on B3LYP-D4's structures, which a learned potential proposed, and with B3LYP-D4's vibrations. Any CCSD(T) is Psi4 1.11's DLPNO, with MP2's correction to the basis limit and ωB97M-V's solvation. The separate reactants are the cluster alone, and the etchant with its waters, each at 1 mol/L but for water, which is pure.", "Against eight measured equilibria, ωB97M-V's net reactions are 28 kJ/mol (109%) too favourable for the four in which HF replaces a borate's OH, and 6 (47%) off on average for the rest."], "members": [{"member": "Si(NH₂)₃–N(SiH₃)₂", "ωB97M-V": -25.9, "PBE0-D3(BJ)": -21.2, "r²SCAN-D4": -32.1, "LC-ωPBE-D3(BJ)": -17.4, "CCSD(T)": -25.8, "ωB97M-V in C-PCM": -28.6}, {"member": "SiF₃–N(SiH₃)₂", "ωB97M-V": 2.9, "PBE0-D3(BJ)": 6.2, "r²SCAN-D4": -3.1, "LC-ωPBE-D3(BJ)": 10.9, "CCSD(T)": 0.7, "ωB97M-V in C-PCM": -1.8}], "agreement": {"margin": 4.0, "all methods": {"on_each_member's_sign": {"agree": 1, "disagree": 0, "too_close_to_tell": 1}, "on_each_pair's_order": {"agree": 1, "disagree": 0}}, "PBE0-D3(BJ) against ωB97M-V": {"on_each_member's_sign": {"agree": 1, "disagree": 0, "too_close_to_tell": 1}, "on_each_pair's_order": {"agree": 1, "disagree": 0}, "mean_difference": 4.0, "mean_absolute_difference_as_percent_of_the_mean_size": 27.8, "mean_absolute_difference_in_changes_between_members_as_percent_of_their_mean_size": 4.9}, "r²SCAN-D4 against ωB97M-V": {"on_each_member's_sign": {"agree": 1, "disagree": 0, "too_close_to_tell": 1}, "on_each_pair's_order": {"agree": 1, "disagree": 0}, "mean_difference": -6.1, "mean_absolute_difference_as_percent_of_the_mean_size": 42.4, "mean_absolute_difference_in_changes_between_members_as_percent_of_their_mean_size": 0.7}, "LC-ωPBE-D3(BJ) against ωB97M-V": {"on_each_member's_sign": {"agree": 1, "disagree": 0, "too_close_to_tell": 1}, "on_each_pair's_order": {"agree": 1, "disagree": 0}, "mean_difference": 8.25, "mean_absolute_difference_as_percent_of_the_mean_size": 57.3, "mean_absolute_difference_in_changes_between_members_as_percent_of_their_mean_size": 1.7}, "CCSD(T) against ωB97M-V": {"on_each_member's_sign": {"agree": 1, "disagree": 0, "too_close_to_tell": 1}, "on_each_pair's_order": {"agree": 1, "disagree": 0}, "mean_difference": -1.05, "mean_absolute_difference_as_percent_of_the_mean_size": 8.0, "mean_absolute_difference_in_changes_between_members_as_percent_of_their_mean_size": 8.0}, "ωB97M-V in C-PCM against ωB97M-V": {"on_each_member's_sign": {"agree": 1, "disagree": 0, "too_close_to_tell": 1}, "on_each_pair's_order": {"agree": 1, "disagree": 0}, "mean_difference": -3.7, "mean_absolute_difference_as_percent_of_the_mean_size": 25.7, "mean_absolute_difference_in_changes_between_members_as_percent_of_their_mean_size": 6.9}}}]}